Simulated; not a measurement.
{"formula": "Ca2La3YTe6", "space_group": "C2/m", "property": "band gap", "method": {"name": "HSE06, without phonons or spin–orbit coupling, but for the values that name the coupling", "program": "dft", "known_error": "In our tests HSE06 closed several narrow gaps, of up to 0.3 eV, and an optical one of 0.75 eV. A zero can also be false where the real crystal has a lower symmetry."}, "notes": ["The calculation keeps the crystal's symmetry, so it could miss a gap that needs orbitals or charges to order, or atoms to pair."], "structure": {"cell": {"a": 7.751, "b": 13.421, "c": 7.842, "beta": 109.23}, "sites": [["Ca", "4g", 0, 0.1663, 0], ["La", "2c", 0, 0, 0.5], ["La", "4h", 0, 0.3299, 0.5], ["Y", "2b", 0, 0.5, 0], ["Te", "4i", 0.2492, 0, 0.2392], ["Te", "8j", 0.2434, 0.3347, 0.2343]], "relaxed_in": "r²SCAN+rVV10", "starting_structure": "a calculated one from the Alexandria database"}, "values": {"band_gap_eV": 0.0, "band_gap_with_spin_orbit_eV": 0.0}, "ground_state": {"method": "r²SCAN+rVV10", "program": "dft", "energy_above_hull_meV_per_atom": 31, "band_gap_eV": 0.0, "band_gap_with_spin_orbit_eV": 0.0, "magnetic_order": "none"}, "notes_on_the_results": {"notes": ["When HSE06 is made self-consistent with spin–orbit coupling, there is still no gap."]}, "run_times": {"this_property": ["HSE06 single point with band energies (12 atoms, 36 k-points, bands at 9 k-points): 74 s on 16 vCPUs (Intel Xeon).", "r²SCAN+SOC single point with band energies (12 atoms, 84 k-points, with a search for the band edges over many further k-points): 2.9 min on 16 vCPUs (Intel Xeon).", "HSE06+SOC single point with band energies (12 atoms, 36 k-points, bands at 3 k-points): 5.6 min on 32 vCPUs (Intel Xeon).", "r²SCAN single point (12 atoms, 3×3×3 k-mesh): 32 s on 4 vCPUs (Intel Xeon).", "r²SCAN single point (12 atoms, 252 k-points): 26 s on 16 vCPUs (Intel Xeon).", "r²SCAN single point with band energies (12 atoms, 5×5×5 k-mesh, bands at 189 k-points): 41 s on 16 vCPUs (Intel Xeon).", "Together these used 4.4 vCPU-hours."]}}